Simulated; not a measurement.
{"formula": "CaMgZnGa2", "space_group": "I-4m2", "property": "orbital make-up of the electronic states", "method": {"name": "r²SCAN, with Löwdin's projections of the states", "program": "our DFT code", "known_error": "In our tests on 61 crystals, our DFT code and VASP agreed within 0.05 eV on a centre and 1 point on a share nine times in ten, but another choice of orbitals often changes a share by 10 to 60% of itself, and typically moves a centre by 0.1 eV, or by 0.3 for an early metal's d and 0.7 for a metal's p."}, "notes": ["Our DFT code projects the states on free atoms' orbitals, made orthogonal by Löwdin's method, and our own script averages over energy, so counts and shares are approximate.", "A shell's centre is the mean energy of the middle 80% of its filled states, over all its element's atoms, and its marks are the means around their 10% and 90% points. Its count includes its share of the bonds, so a formally empty shell has one too.", "In our tests against measurement (in arXiv:1505.05245 and arXiv:2007.11150), r²SCAN put the d states of Zn and Cd 1.6 to 3.2 eV too high.", "Energies are from the Fermi level, and states are counted down to −17 eV. A shell may have gaps between its marks, so its centre is a mean and needn't be a level. Weight in a distant band can pull a mark far out, and the centre too.", "Densities of states are of both spins, and are converged to about 5%, except beside narrow peaks and in dips. Those at the Fermi level are averaged over about 0.1 eV, so beside a steep edge they take in its tail.", "The rest of the states lies in shells that aren't named, such as most elements' outer s, or in no orbital, as between the atoms. Most metals' empty p shells aren't projected on, so their neighbours' counts and shares take in part of that weight.", "The empty d shell of Ca is projected on for the shares, and not for the counts.", "The d shell of Ca is wide enough to take in part of the neighbours' states, so its weight at the Fermi level can be too high."], "structure": {"cell": {"a": 4.241, "c": 11.369}, "sites": [["Ca", "2a", 0, 0, 0], ["Mg", "2c", 0, 0.5, 0.25], ["Zn", "2d", 0, 0.5, 0.75], ["Ga", "4e", 0, 0, 0.392]], "relaxed_in": "r²SCAN", "starting_structure": "a calculated one from the Open Quantum Materials Database"}, "values": {"filled_shells": {"Zn 3d": {"electrons_per_atom": 10.0, "centre_eV": -7.21, "lower_mark_eV": -7.5, "upper_mark_eV": -7.0}, "Ga 4s": {"electrons_per_atom": 1.4, "centre_eV": -6.36, "lower_mark_eV": -8.4, "upper_mark_eV": -2.2}, "Ga 4p": {"electrons_per_atom": 3.3, "centre_eV": -2.12, "lower_mark_eV": -5.8, "upper_mark_eV": -0.3}}, "states_at_the_fermi_level_per_eV_per_atom": 0.43, "mean_states_per_eV_per_atom_in_ranges_from_the_fermi_level": {"−1.5 to 0 eV": 0.49, "−0.3 to 0 eV": 0.47, "0 to 0.3 eV": 0.32, "0 to 1.5 eV": 0.24}, "shares_at_the_fermi_level_percent": {"Ga 4p": 67, "Ca 3d": 18, "Ga 4s": 3, "Zn 3d": 1, "the rest": 11}, "states_at_the_fermi_level_per_eV_per_atom_of_its_element": {"Ca 3d": 0.4, "Zn 3d": 0.015, "Ga 4s": 0.032, "Ga 4p": 0.72}}, "ground_state": {"method": "r²SCAN", "program": "our DFT code", "energy_above_hull_meV_per_atom": 31, "magnetic_order": "none"}, "notes_on_the_results": {"notes": ["Within 1.5 eV of the Fermi level the density of states, per eV and atom and averaged over about 0.1 eV, is highest (0.55) at −0.80 eV. It stays above half of that from −2.83 to +0.23 eV, which reaches beyond those 1.5 eV. Within 1.5 eV of the Fermi level it is lowest (0.19) at +0.60 eV."]}, "run_times": {"this_property": ["Our DFT code, r²SCAN single point with density of states, 2 runs (5 atoms, 9×9×9 k-mesh, 17×17×17 k-mesh for the density of states): 16 to 18 s each on 16 vCPUs (AMD EPYC).", "Of these, the runs added for the analysis of the shells (methods run: r²SCAN) used 4.3 vCPU-minutes.", "Of these, the runs added for the analysis of the Fermi level (methods run: r²SCAN) used 4.8 vCPU-minutes.", "A calculation may also rest on runs that weren't added for it."]}}